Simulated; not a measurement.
{"formula": "KMgIrCl6", "space_group": "P-31c", "property": "orbital make-up of the electronic states", "method": {"name": "r²SCAN+rVV10, with Löwdin's projections of the states", "program": "our DFT code", "known_error": "In our tests on 61 crystals, our DFT code and VASP agreed within 0.05 eV on a centre and 1 point on a share nine times in ten, but another choice of orbitals often changes a share by 10 to 60% of itself, and typically moves a centre by 0.1 eV, or by 0.3 for an early metal's d and 0.7 for a metal's p."}, "notes": ["Our DFT code projects the states on free atoms' orbitals, made orthogonal by Löwdin's method, and our own script averages over energy, so counts and shares are approximate.", "A shell's centre is the mean energy of the middle 80% of its filled states, over all its element's atoms, and its marks are the means around their 10% and 90% points. Its count includes its share of the bonds, so a formally empty shell has one too.", "Energies are from the valence-band top, and states are counted down to −12 eV, or −17 for K 3p and Cl 3p. A shell may have gaps between its marks, so its centre is a mean and needn't be a level. Weight in a distant band can pull a mark far out, and the centre too.", "The shares of the highest filled and the lowest empty state are means over any states that are degenerate with them. Those within 0.3 eV can differ, since a flatter band nearby can outweigh that state.", "The rest of the states lies in shells that aren't named, such as most elements' outer s, or in no orbital, as between the atoms. Most metals' empty p shells aren't projected on, so their neighbours' counts and shares take in part of that weight.", "These states are calculated without spin–orbit coupling, which would split Ir 5d.", "The remaining notes are on the crystal's structure and ground state.", "In our tests on compounds of Rh, Ir, Pd, Pt or Au with oxygen or a halogen, the gap in r²SCAN+rVV10 was typically 30 to 50% narrower than HSE06's, which may itself be too wide.", "With spin–orbit coupling a gap in r²SCAN+rVV10 is usually too narrow, so it needn't be nearer the real one than the gap without."], "values": {"filled_shells": {"K 3p": {"electrons_per_atom": 6.0, "centre_eV": -12.61, "lower_mark_eV": -12.6, "upper_mark_eV": -12.6}, "Ir 5d": {"electrons_per_atom": 7.4, "centre_eV": -2.08, "lower_mark_eV": -5.0, "upper_mark_eV": -0.1}, "Cl 3p": {"electrons_per_atom": 5.5, "centre_eV": -3.1, "lower_mark_eV": -5.0, "upper_mark_eV": -1.4}}, "shares_within_0.3_eV_of_the_valence_band_top_percent": {"Ir 5d": 64, "Cl 3p": 34, "the rest": 2}, "shares_within_0.3_eV_of_the_conduction_band_bottom_percent": {"Ir 5d": 53, "Cl 3p": 38, "the rest": 9}, "shares_of_the_highest_filled_state_percent": {"Ir 5d": 62, "Cl 3p": 37, "the rest": 1}, "shares_of_the_lowest_empty_state_percent": {"Ir 5d": 53, "Cl 3p": 37, "the rest": 9}}, "structure": {"cell": {"a": 6.256, "c": 13.751}, "sites": [["K", "2b", 0, 0, 0], ["Mg", "2c", "1/3", "2/3", 0.25], ["Ir", "2d", "2/3", "1/3", 0.25], ["Cl", "12i", 0.0166, 0.37, 0.651]], "relaxed_in": "r²SCAN+rVV10", "starting_structure": "a calculated one from the Alexandria database"}, "ground_state": {"method": "r²SCAN+rVV10", "program": "our DFT code", "energy_above_hull_meV_per_atom": 26, "magnetic_order": "none"}, "notes_on_the_results": {"notes": ["The highest energy at which K 3p holds most of the states is −12.55 eV, and the next band begins 6.85 eV above that."]}, "run_times": {"this_property": ["Our DFT code, r²SCAN+rVV10 single point with density of states (18 atoms, 75 k-points, 400-point k-mesh for the density of states): 24 s on 16 vCPUs (Intel Xeon)."]}}